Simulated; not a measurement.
{"formula": "SrY2O4", "space_group": "Pnma", "property": "point defect", "of": {"defect": "interstitial H"}, "method": {"name": "HSE06 supercell at one k-point, with the atoms relaxed from where r²SCAN left them after a search in PBEsol, and corrected for its size, with r²SCAN's changes of energy in a larger supercell of 168 atoms", "program": "VASP 6.6.1, with our DFT code for the band gap and the permittivities, and pydefect 0.10.1 for the correction", "known_error": "Hydrogen's levels were 0.09 eV from measured ones on average in eight semiconductors, though in wide gaps it came out deep where a shallow state is also seen; those tests had no larger supercell and no relaxation in the hybrid."}, "notes": ["Charges from +1 to −1 were calculated, in a supercell of 84 atoms whose images lie 10.1 Å apart. There, at one mean-value k-point, away from Γ, VASP relaxed 30 defect structures with PBEsol, and then, with r²SCAN, the best at each charge that the defect held. A relaxation stops, often at its first step in the second functional, once it is predicted to gain under 4 meV more in the first or 8 meV in the second, and that gain is counted. One that runs out of steps may have up to 50 meV left. The size correction (after Kumagai and Oba) uses a static permittivity of 17 to 22 by axis.", "Only its likeliest places were calculated, so a lower one may have been missed. Only the nearest neighbours are listed, so longer bonds may be left out.", "The remaining notes are on the crystal's structure and ground state.", "The gap in r²SCAN is typically 20 to 30% too narrow, by our tests."], "caution": "Some of these results are doubtful; see the notes after them.", "structure": {"cell": {"a": 10.072, "b": 3.409, "c": 11.92}, "sites": [["Sr", "4c", 0.2472, 0.25, 0.1496], ["Y", "4c", 0.0769, 0.25, 0.3879], ["Y", "4c", 0.0771, 0.25, 0.8895], ["O", "4c", 0.075, 0.25, 0.5773], ["O", "4c", 0.2886, 0.25, 0.8249], ["O", "4c", 0.3742, 0.25, 0.5199], ["O", "4c", 0.4853, 0.25, 0.2839]], "relaxed_in": "r²SCAN", "starting_structure": "a measured one from the Crystallography Open Database"}, "values": {"host_band_gap_eV": 5.34, "stable_charges": [1, -1], "transition_levels": [{"charges": "+1/-1", "above_valence_band_eV": 3.58, "below_conduction_band_eV": 1.76}]}, "ground_state": {"method": "r²SCAN", "program": "our DFT code", "energy_above_hull_meV_per_atom": 0, "magnetic_order": "none"}, "notes_on_the_results": {"notes": ["VASP then relaxed the perfect cell and four of the defect's structures in HSE06, on the same lattice. The perfect cell's atoms moved by up to 0.02 Å, which gained 0.03 eV, and the defect's structures were given the same moves beforehand. The valence-band top is the perfect cell's highest level, moved by r²SCAN's step from its k-point to the true top. The gap of 5.34 eV is HSE06's by our DFT code on r²SCAN's structure, plus the 0.03 eV by which relaxing widened it at the cell's k-point.", "With r²SCAN, VASP also relaxed the states that are stable or nearly so in a larger supercell, of 168 atoms whose images lie 14.4 Å apart, and corrected them likewise. That changed their energies by −0.03 eV at +1, 0.00 eV at 0 and −0.01 eV at −1. HSE06 wasn't run in that cell, and its energies at those charges are given the same changes.", "As the Fermi level rises through the gap, the defect's charge goes from +1 to −1. (+1/−1) lies 3.58 eV above the valence-band top and 1.76 eV below the conduction-band bottom. It takes more than one electron at once (negative U), and there the charge 0 lies 1.44 eV higher.", "Counting from the valence-band top, the study from r²SCAN's energies, in HSE06's gap of 5.31 eV on r²SCAN's structure, has (+1/−1) at 3.50 eV.", "At a charge of +1, it has 1 O at 0.98 Å. At a charge of −1, it has 1 Sr at 2.16 Å, 3 Y at 2.20 to 2.39 Å and 5 O at 2.24 to 2.64 Å.", "The defect's own relaxation in HSE06 gained 0.01 eV at +1, 0.01 eV at 0 and 0.00 eV at −1.", "From H₂ gas at 1000 K and 1 bar, whatever else that would form, H⁺ costs −1.88 eV with the Fermi level at the valence-band top.", "HSE06 often makes so wide a gap too narrow, by a few tenths of an eV or, in the widest, by over 2 eV, so levels may lie further from one edge or both than is given, and one just inside the true gap may be missed."]}, "run_times": {"this_property": ["Our DFT code, r²SCAN single point (28 atoms, 24 k-points): 5 s on 16 vCPUs (AMD EPYC).", "Our DFT code, HSE06 single point with band energies (28 atoms, 12 k-points, bands at 5 k-points): 2.6 min on 16 vCPUs (AMD EPYC).", "Our DFT code, r²SCAN single point with band energies (28 atoms, 48 k-points, bands at 4 k-points): 25 s on 4 vCPUs (Intel Xeon 6975P-C).", "Our DFT code, r²SCAN DFPT Γ-point phonons, permittivity and Born charges with their ground state (28 atoms, 24 k-points, further k-points of its own for the field's response): 80 s on 16 vCPUs (AMD EPYC).", "pydefect, finite-size charge corrections, 38 runs: 2 to 4 s each on 4 vCPUs, summing to 1.9 min.", "Its runs, timed or not, include those on the perfect crystal, and the semilocal search for the defect's structures."]}}